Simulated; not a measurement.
{"material": "amorphous SiO₂/largely crystalline HfO₂ with an oxide layer of Yb", "family": "dipole layers between amorphous silica and largely crystalline hafnia", "design": {"dopant": "Yb", "codopant": null, "share": 50}, "added_cations_1e14_per_cm2": {"Yb": 7.26}, "method": "Learned potentials made this structure. NEP89 quenched the two films, and PET-MAD relaxed them, and then, with every mass set to 25 u, melted the middle of the stack at 5000 K, held it at 3200 K for 4.5 ps, cooled it to 1400 K in 9 ps and then to 100 K, and relaxed it. r²SCAN in VASP at 420 eV (PAW, Γ point, dipole correction) then relaxed it for up to 12 steps, towards 0.12 eV/Å. Atoms tagged 0 stayed where the potentials put them, and those tagged 2 moved as one body. A threshold shift is the vacuum step of a blank, which is the same stack with a layer of HfO₂, less this stack's. The learned potential is poor for open 4f shells, so it melted Lu in place of Yb, and only the DFT relaxation tells the two apart. There Yb is trivalent, with its 4f electrons held in the core, so their levels are left out of the gap. Our DFT code has no PAW file of Eu, Gd or Yb with 4f in the core, so VASP calculated these cells. The undoped ones are our DFT code's.", "check_against_measurements": "This method missed its check: for six elements, differences between mean shifts were 0.32 V off, where 0.25 was allowed and predicting no change gives 0.44. That supports a large change's direction, and not its size. The other quantities are unchecked. No measured shift was compared for Yb.", "limits": "There is no silicon channel, gate metal or fixed charge, and the layer was put at the interface by hand. The potentials have no explicit long-range electrostatics. PET-MAD's energies favour large dipoles more than r²SCAN's do, so it probably exaggerates differences between layers. The slab's free faces can set its gap. The melt's height is fixed by an assumed volume for each oxide, which the added thickness mostly repeats.", "note": "This is one small glass. Its step scatters from glass to glass by 0.6 to 1.2 V, depending on the layer, so only the mean of many is a prediction. A state's shares are of its weight inside VASP's PAW spheres, and another division would give other shares.", "zero_of_the_shifts": "The blank only adds HfO₂ to HfO₂, which should shift nothing, yet its vacuum step lies 0.26 ± 0.05 V from that of the stack with no layer, for an unknown cause. So the zero of these shifts is unsure by about that much, and those from the blank were mostly more negative than the measured ones.", "threshold_shift_of_all_cells_V": {"mean": -0.272, "standard_error": 0.088, "cells": 127, "mean_from_the_stack_with_no_layer": -0.004}, "r2SCAN": {"vacuum_step_hafnia_less_silica_eV": -1.56, "slab_gap_eV": 3.938, "highest_filled_state_shares": {"Si": 0.0, "O": 0.91, "Hf": 0.05, "Yb": 0.04}, "lowest_empty_state_shares": {"Si": 0.0, "O": 0.14, "Hf": 0.86, "Yb": 0.0}, "threshold_shift_V": -0.461, "largest_force_left_eV_per_angstrom": 0.745, "dopants": {"Yb": {"effective_coordination_number": 5.34, "oxygen_bond_angstrom": 2.197, "share_of_its_oxygens_on_Si": 0.48, "share_of_its_oxygens_on_Hf": 0.55}}, "Si_O_Si_bridges": 41, "oxygens_on_one_Si": 14, "O_O_bonds": 0}, "structure_from_the_learned_potentials": {"cell_angstrom": [10.5, 10.5, 29.0], "elements": "Si O O Si O O Si O O O O O O O O O O O Si Si O Si O O O O Si Si O O Si O O Si Si O Si O Si Si O O O O Si Si O O O O O O O Si Si O O O Si Si Si O O Si O O O Si O O O Si O Hf Hf O Hf O O O Hf O O Hf O O O O O O Hf Hf Hf O O O O Hf O Hf Hf O O Hf Hf O O Hf O Hf Hf O Hf O Hf O Hf O O O O O Hf O O Hf O O O Hf O O O O O O O O O O O Hf O Hf Yb O O O Yb Yb O O Yb O O Yb O Yb O O O O Yb Yb", "tags": "11011001011100100110111101100100010001010000011110010010001101101000101011122212211221222112121122221112122112222112111122112212112121122122111211111111111111111111", "positions_angstrom": [[5.43, 9.786, 10.932], [3.938, 6.63, 9.765], [6.627, 9.704, 5.375], [6.436, 1.591, 12.981], [6.331, 4.187, 15.191], [6.718, 4.893, 7.569], [4.509, 2.993, 8.282], [5.885, 2.907, 9.11], [7.6, 8.615, 7.667], [7.984, 1.338, 13.405], [8.047, 4.891, 12.717], [6.72, 9.824, 9.962], [5.556, 5.339, 5.232], [1.045, 4.351, 5.893], [4.155, 10.002, 9.932], [8.348, 3.036, 8.233], [1.243, 9.675, 5.506], [7.508, 4.522, 10.225], [0.988, 2.347, 11.872], [0.204, 8.68, 6.283], [5.152, 8.28, 11.529], [6.49, 7.619, 15.594], [0.741, 8.071, 13.786], [7.698, 9.266, 18.05], [4.457, 6.346, 7.352], [6.567, 9.17, 15.316], [5.327, 6.906, 10.629], [7.862, 9.688, 6.452], [9.864, 2.401, 6.196], [1.95, 2.93, 13.035], [4.021, 10.445, 8.392], [7.293, 3.114, 5.784], [2.915, 6.08, 5.259], [0.619, 2.138, 9.533], [3.371, 5.82, 8.414], [4.822, 3.277, 6.703], [7.117, 3.914, 8.813], [6.235, 3.036, 12.22], [1.555, 5.878, 6.148], [6.888, 4.499, 11.732], [3.652, 4.265, 8.832], [3.831, 10.454, 5.272], [1.917, 5.953, 7.73], [3.85, 1.557, 8.481], [6.113, 4.17, 6.231], [9.523, 1.513, 13.984], [6.674, 7.251, 9.728], [10.497, 3.098, 10.767], [6.519, 6.67, 14.277], [1.891, 1.73, 6.125], [5.171, 9.845, 7.41], [10.362, 0.752, 9.106], [8.015, 0.734, 6.941], [0.844, 2.901, 6.629], [1.276, 6.99, 14.836], [9.223, 9.119, 5.774], [2.683, 10.059, 7.556], [0.941, 3.118, 8.243], [10.467, 9.578, 9.358], [7.527, 8.592, 9.282], [2.395, 0.167, 6.07], [5.619, 5.606, 11.612], [5.543, 1.463, 14.362], [8.362, 2.306, 6.762], [0.954, 9.318, 10.575], [4.749, 7.971, 5.353], [0.517, 7.113, 5.891], [4.431, 6.442, 5.738], [9.043, 8.852, 9.796], [0.293, 8.938, 7.89], [5.698, 0.435, 12.046], [5.069, 9.499, 5.811], [7.594, 1.506, 16.952], [6.272, 2.175, 19.718], [9.002, 0.45, 18.196], [3.591, 9.154, 21.948], [4.709, 7.405, 22.237], [6.074, 0.402, 23.71], [4.951, 7.375, 19.87], [3.59, 5.659, 21.949], [4.706, 0.404, 22.235], [2.194, 0.334, 20.045], [7.441, 0.553, 19.681], [7.372, 9.148, 23.338], [3.591, 2.156, 21.947], [0.582, 0.898, 17.749], [8.842, 5.651, 21.949], [6.118, 2.148, 21.751], [8.516, 0.398, 23.76], [8.534, 4.247, 16.596], [1.022, 9.222, 19.558], [2.124, 9.152, 23.342], [5.952, 5.546, 19.543], [3.267, 3.906, 23.761], [2.719, 2.438, 18.797], [5.226, 2.147, 17.914], [8.516, 3.896, 23.759], [4.706, 3.907, 22.235], [8.521, 7.4, 23.766], [7.369, 2.147, 23.336], [0.89, 1.894, 19.598], [3.524, 0.786, 16.393], [1.239, 3.674, 16.848], [2.121, 2.154, 23.337], [3.334, 3.847, 17.555], [0.825, 3.905, 23.711], [8.843, 9.148, 21.948], [1.093, 5.992, 19.668], [9.43, 2.375, 18.835], [9.96, 7.4, 22.24], [9.956, 3.899, 22.236], [0.872, 9.143, 21.758], [7.371, 5.649, 23.338], [2.632, 5.548, 18.296], [6.303, 9.154, 19.533], [3.273, 7.407, 23.768], [10.042, 3.961, 17.79], [10.184, 9.067, 17.902], [5.037, 9.529, 18.002], [2.239, 7.615, 19.719], [6.12, 9.146, 21.754], [6.079, 7.4, 23.711], [3.571, 0.546, 18.503], [4.929, 3.881, 20.197], [6.075, 3.903, 23.709], [2.121, 5.655, 23.341], [2.415, 9.451, 17.973], [0.868, 2.148, 21.753], [10.168, 7.502, 20.091], [6.738, 3.462, 16.954], [6.119, 5.65, 21.753], [10.491, 1.212, 12.591], [0.869, 5.648, 21.755], [7.221, 3.904, 19.016], [7.391, 7.086, 19.401], [3.267, 0.406, 23.76], [8.84, 2.147, 21.945], [10.019, 0.333, 14.967], [0.83, 7.399, 23.716], [0.825, 0.404, 23.71], [10.092, 0.25, 20.111], [8.858, 7.522, 18.12], [5.199, 4.881, 17.679], [9.957, 0.399, 22.236], [4.7, 5.549, 14.782], [2.27, 0.032, 14.07], [5.004, 7.163, 16.228], [2.515, 5.977, 14.39], [1.239, 4.138, 14.746], [1.294, 10.024, 16.077], [4.94, 0.462, 20.103], [1.801, 7.794, 16.162], [0.983, 9.71, 12.621], [10.207, 5.933, 18.131], [0.026, 5.89, 15.023], [8.296, 5.341, 14.69], [3.481, 3.695, 15.513], [3.484, 7.609, 17.829], [0.524, 3.988, 19.792], [9.864, 3.033, 14.415], [1.825, 1.653, 10.622], [7.824, 7.027, 16.42], [3.442, 1.692, 14.459], [5.898, 0.296, 16.288]]}, "structure_after_r2SCAN": {"cell_angstrom": [10.5, 10.5, 29.0], "elements": "Si O O Si O O Si O O O O O O O O O O O Si Si O Si O O O O Si Si O O Si O O Si Si O Si O Si Si O O O O Si Si O O O O O O O Si Si O O O Si Si Si O O Si O O O Si O O O Si O Hf Hf O Hf O O O Hf O O Hf O O O O O O Hf Hf Hf O O O O Hf O Hf Hf O O Hf Hf O O Hf O Hf Hf O Hf O Hf O Hf O O O O O Hf O O Hf O O O Hf O O O O O O O O O O O Hf O Hf Yb O O O Yb Yb O O Yb O O Yb O Yb O O O O Yb Yb", "tags": "11011001011100100110111101100100010001010000011110010010001101101000101011122212211221222112121122221112122112222112111122112212112121122122111211111111111111111111", "positions_angstrom": [[5.381, 9.87, 10.926], [3.841, 6.717, 9.726], [6.627, 9.704, 5.375], [6.12, 1.833, 12.879], [5.871, 4.699, 14.821], [6.718, 4.893, 7.569], [4.509, 2.993, 8.282], [5.897, 2.892, 9.088], [7.6, 8.615, 7.667], [7.594, 1.69, 13.511], [7.878, 5.09, 12.632], [6.682, 9.888, 9.963], [5.556, 5.339, 5.232], [1.045, 4.351, 5.893], [4.103, 10.032, 9.931], [8.348, 3.036, 8.233], [1.243, 9.675, 5.506], [7.451, 4.633, 10.176], [0.492, 2.633, 11.862], [0.204, 8.68, 6.283], [5.083, 8.37, 11.509], [6.034, 8.228, 15.271], [0.316, 8.717, 13.711], [7.277, 9.875, 17.639], [4.457, 6.346, 7.352], [6.128, 9.76, 14.902], [5.225, 7.019, 10.579], [7.862, 9.688, 6.452], [9.864, 2.401, 6.196], [1.458, 3.428, 12.862], [4.021, 10.445, 8.392], [7.293, 3.114, 5.784], [2.915, 6.08, 5.259], [0.418, 2.17, 9.498], [3.371, 5.82, 8.414], [4.822, 3.277, 6.703], [7.117, 3.914, 8.813], [6.054, 3.193, 12.0], [1.555, 5.878, 6.148], [6.742, 4.644, 11.641], [3.652, 4.265, 8.832], [3.831, 10.454, 5.272], [1.917, 5.953, 7.73], [3.85, 1.557, 8.481], [6.113, 4.17, 6.231], [9.08, 1.934, 14.116], [6.587, 7.332, 9.698], [10.157, 3.21, 10.569], [6.025, 7.184, 14.02], [1.891, 1.73, 6.125], [5.171, 9.845, 7.41], [10.252, 0.76, 9.035], [8.015, 0.734, 6.941], [0.844, 2.901, 6.629], [0.852, 7.52, 14.645], [9.223, 9.119, 5.774], [2.683, 10.059, 7.556], [0.941, 3.118, 8.243], [10.411, 9.59, 9.312], [7.476, 8.643, 9.278], [2.395, 0.167, 6.07], [5.479, 5.71, 11.513], [5.054, 1.888, 14.119], [8.362, 2.306, 6.762], [0.954, 9.358, 10.476], [4.749, 7.971, 5.353], [0.517, 7.113, 5.891], [4.431, 6.442, 5.738], [8.997, 8.894, 9.797], [0.293, 8.938, 7.89], [5.594, 0.552, 11.997], [5.069, 9.499, 5.811], [7.071, 2.097, 16.51], [5.769, 2.742, 19.331], [8.634, 1.018, 17.538], [3.014, 9.756, 21.528], [4.132, 8.007, 21.817], [5.497, 1.004, 23.289], [4.421, 7.929, 19.48], [3.013, 6.261, 21.528], [4.13, 1.006, 21.814], [1.675, 0.927, 19.747], [6.919, 1.162, 19.173], [6.795, 9.75, 22.917], [3.014, 2.758, 21.526], [0.305, 1.347, 17.495], [8.265, 6.253, 21.528], [5.541, 2.75, 21.33], [7.94, 1.0, 23.339], [7.977, 4.925, 16.314], [0.508, 9.851, 19.193], [1.547, 9.754, 22.921], [5.461, 6.129, 19.159], [2.69, 4.508, 23.34], [2.22, 3.021, 18.536], [4.707, 2.78, 17.558], [7.939, 4.499, 23.338], [4.129, 4.509, 21.814], [7.944, 8.002, 23.345], [6.792, 2.749, 22.915], [0.361, 2.479, 19.212], [3.07, 1.322, 16.134], [0.828, 4.29, 16.6], [1.544, 2.756, 22.916], [2.894, 4.403, 17.325], [0.248, 4.507, 23.29], [8.266, 9.75, 21.528], [0.563, 6.587, 19.292], [9.018, 2.893, 18.205], [9.384, 8.002, 21.82], [9.38, 4.501, 21.815], [0.295, 9.745, 21.337], [6.795, 6.251, 22.917], [2.191, 6.096, 18.072], [5.882, 9.772, 19.155], [2.696, 8.009, 23.347], [9.568, 4.597, 17.38], [9.771, 9.597, 17.475], [4.58, 10.113, 17.712], [1.67, 8.201, 19.412], [5.543, 9.748, 21.333], [5.502, 8.002, 23.291], [3.036, 1.13, 18.209], [4.361, 4.519, 19.762], [5.498, 4.505, 23.289], [1.544, 6.257, 22.92], [2.006, 9.976, 17.708], [0.291, 2.75, 21.332], [9.598, 8.107, 19.695], [6.251, 4.0, 16.58], [5.542, 6.252, 21.332], [10.023, 1.568, 12.705], [0.292, 6.25, 21.335], [6.707, 4.477, 18.679], [6.859, 7.724, 19.011], [2.69, 1.008, 23.339], [8.264, 2.749, 21.525], [9.401, 0.868, 15.298], [0.253, 8.001, 23.296], [0.249, 1.006, 23.29], [9.545, 0.852, 19.681], [8.395, 8.129, 17.786], [4.717, 5.497, 17.22], [9.38, 1.001, 21.815], [4.253, 6.074, 14.69], [1.848, 0.601, 13.856], [4.58, 7.83, 15.976], [2.091, 6.542, 14.133], [0.832, 4.701, 14.5], [0.94, 10.447, 15.839], [4.424, 1.092, 19.736], [1.422, 8.25, 15.984], [0.748, 10.168, 12.379], [9.742, 6.56, 17.733], [-0.405, 6.43, 14.769], [7.832, 5.973, 14.457], [2.999, 4.238, 15.256], [3.048, 8.162, 17.623], [-0.133, 4.582, 19.405], [9.544, 3.428, 14.492], [1.393, 1.667, 10.829], [7.392, 7.667, 16.068], [3.009, 2.249, 14.257], [5.417, 0.778, 16.038]]}, "run_times": ["melt and quench of 2 cells with the learned potential PET-MAD, 64 runs (164 atoms): 2,050 to 5,884 s each on 4 vCPUs (AMD EPYC, Intel Xeon).", "r²SCAN relaxation in VASP, 128 runs (164 atoms): 921 to 14,231 s each on 16 vCPUs (AMD EPYC, Intel Xeon).", "HSE06 single point in VASP, 4 runs (164 atoms): 1,206 to 1,840 s each on 16 vCPUs (AMD EPYC)."]}